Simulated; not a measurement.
{"formula": "La2CuRhO6", "space_group": "P-1", "property": "magnetic ground state among collinear orders", "method": {"name": "r²SCAN+U (U = 3 eV on Cu)", "program": "dft", "known_error": "It can choose the wrong order, or give one to a crystal that really has none, and on three antiferromagnets of divalent Cu in our tests, r²SCAN with a U made the strongest coupling 1.3 to 1.9 times the measured one. Its competing phases and elements may have used any of our builds. Put on one zero, their energies agreed within 0.13 meV per atom in nine of ten, but about one magnetic run in fifty ended in another state."}, "notes": ["The moments are spins alone, and a site's is that within a sphere whose radius is about 0.4 of its atom's shortest bond. That holds only a third to three quarters of a 4d or 5d ion's spin.", "A label such as Cu1 counts that element's sites, in the structure's order.", "With a U, an order of the d orbitals can distort a crystal far more than it really does."], "caution": "Some of these results are doubtful; see the notes after them.", "values": {"magnetic_order": "ferromagnetic", "kind_of_order_is_decided_in_this_method": true, "net_moment_μB_per_formula_unit": 2.0, "magnetisation_T": 0.19, "site_moments_μB": {"Cu1": 0.67, "Cu2": 0.67, "Rh1": 0.53, "Rh2": 0.55, "O1": 0.1, "O6": 0.08, "O3": 0.11, "O5": 0.08, "O4": 0.13, "O2": 0.12}, "spin_polarisation_at_fermi_level_percent": -100, "whole_band_gap_of_the_insulating_spin_eV": 2.06, "list_of_orders": [{"order": "parallel spins", "energy_meV_per_magnetic_atom": 0}, {"order": "spins opposed in half of the Cu–Rh pairs at 3.86 Å, none at 4.02 Å and 2/5 of the Cu–Cu pairs at 5.57 Å", "energy_meV_per_magnetic_atom": 8.2}, {"order": "spins opposed in none of the Cu–Rh pairs at 3.86 Å, 1/4 at 4.02 Å and 3/10 of the Cu–Cu pairs at 5.57 Å", "energy_meV_per_magnetic_atom": 8.6}, {"order": "Cu opposed to Rh (spins opposed in all of the Cu–Rh pairs at 3.86 Å, all at 4.02 Å and none of the Cu–Cu pairs at 5.57 Å)", "energy_meV_per_magnetic_atom": 19.3}]}, "structure": {"cell": {"a": 5.592, "b": 5.754, "c": 7.746, "alpha": 89.8, "beta": 89.98, "gamma": 87.17}, "sites": [["La", "2i", 0.0071, 0.5578, 0.2505], ["La", "2i", 0.4864, 0.0549, 0.2521], ["Cu", "1a", 0, 0, 0], ["Cu", "1h", 0.5, 0.5, 0.5], ["Rh", "1b", 0, 0, 0.5], ["Rh", "1e", 0.5, 0.5, 0], ["O", "2i", 0.0874, 0.0187, 0.7524], ["O", "2i", 0.1814, 0.2786, 0.4548], ["O", "2i", 0.2194, 0.312, 0.0438], ["O", "2i", 0.2979, 0.7917, 0.0488], ["O", "2i", 0.3036, 0.7978, 0.4542], ["O", "2i", 0.4102, 0.5252, 0.7457]], "relaxed_in": "r²SCAN+U (U = 3 eV on Cu)", "starting_structure": "a calculated one from the Materials Project"}, "ground_state": {"method": "r²SCAN+U", "program": "dft", "energy_above_hull_meV_per_atom": 5}, "notes_on_the_results": {"notes": ["By their coarse meshes of k-points, the list's energies can be several meV off.", "The polarisation is averaged over about 0.1 eV, and is negative since it favours the minority spin.", "The crystal's relaxation began in space group P2_1/c with 20 atoms in the primitive cell, and didn't keep that symmetry.", "The pairs that O bridges at over 140° are Cu–O–Rh at 3.87 to 4.11 Å (149 to 153°).", "This is the lowest state found from 19 collinear starts. The list's distances and energies, per Cu or Rh atom, are from rougher runs with fewer k-points, on the structure to which parallel spins first relaxed. With the two compared states relaxed and with the full k-points, the best other state of short period (spins opposed in all of the Cu–Rh pairs at 3.86 Å, none at 4.02 Å and 4/5 of Cu–Cu at 5.57 Å) lies 10.6 meV per Cu or Rh atom higher. An order that turns over less often, as with two layers up and two down, or unevenly, as with one spin in four, lies closer to parallel spins, at +5.3 meV per Cu or Rh atom with the full k-points, but isn't counted as the best other state. The list leaves out further states, from +11.6 up.", "Parallel spins gain 6.5 meV per Cu or Rh atom by a distortion that changes the crystal's symmetry, to which an opposed order led, and the comparison allows for that.", "The electrons with a U may settle in several states, and this is the lowest that a search found in this cell. The orbitals with a U have less symmetry than the starting structure, and the atoms were free to follow.", "It is a half-metal, with its gap in the majority spin.", "The crystal comes out as a metal with its U, which suits insulators: a U favours moments, and an order of charges or orbitals that would open a gap can be missed.", "The ground state leaves out spin–orbit coupling, which is strong on Rh, and can change or remove the moments, and with them the order and any gap."]}}